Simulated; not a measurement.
{"material": "amorphous Ga₃₀Ge₃₀W₂₀Zn₂₀ oxide", "nominal_atomic_percent": {"Ga": 10.53, "Ge": 10.53, "O": 64.91, "W": 7.02, "Zn": 7.02}, "how_its_cells_were_made": "The learned potential PET-MAD-S 1.6 cooled 6 melts of about 99 atoms (starting temperature 3000 to 3600 K) at 66 to 79 K/ps, with its pressure corrected to DFT's, to 45% of their starting temperature, and then to 300 K in a few ps. VASP, in r²SCAN+rVV10 without spin, then relaxed each glass's atoms and volume at 0 K. Springs kept the hot anions from pairing. So fast a quench leaves more disorder than a real glass has, and the composition may really crystallise or unmix.", "cell": "Number 6 of 6. One cell's values scatter about the glass's.", "atoms_in_the_cell": {"Ga": 10, "Ge": 11, "O": 65, "W": 7, "Zn": 7}, "structure": {"method": "A learned potential's quench, last relaxed in r²SCAN+rVV10 by our DFT code.", "cubic_cell_side_angstrom": 11.027, "positions_angstrom": {"Ga": [[8.84, 3.21, 5.74], [5.88, 1.35, 5.66], [4.26, 3.35, 4.15], [10.31, 10.36, 8.46], [6.62, 1.99, 9.11], [0.92, 2.15, 4.83], [5.54, 0.21, 2.69], [1.72, 10.83, 6.93], [7.64, 4.74, 9.67], [9.73, 6.68, 0.81]], "Ge": [[3.61, 1.02, 9.34], [2.75, 9.36, 2.12], [10.83, 2.5, 7.78], [6.1, 4.36, 6.84], [0.58, 9.05, 11.0], [9.04, 3.36, 0.6], [3.51, 8.85, 10.15], [1.88, 3.34, 9.73], [7.14, 10.33, 7.98], [4.61, 9.28, 6.11], [10.65, 2.12, 2.16]], "O": [[6.13, 9.04, 6.96], [5.84, 6.09, 6.96], [4.6, 7.92, 4.94], [6.3, 0.81, 7.44], [2.44, 8.28, 3.48], [9.16, 2.56, 7.43], [5.81, 0.3, 0.85], [5.07, 3.11, 6.12], [1.88, 4.32, 0.21], [2.96, 3.91, 8.52], [9.06, 4.99, 8.4], [0.46, 6.52, 7.94], [0.99, 2.67, 3.03], [7.6, 7.36, 4.21], [4.16, 10.42, 9.75], [6.13, 9.46, 3.08], [6.86, 6.32, 9.78], [7.51, 0.42, 9.55], [2.47, 6.87, 6.0], [8.4, 10.26, 0.87], [3.62, 8.51, 0.86], [10.19, 5.77, 2.48], [3.1, 6.14, 2.27], [10.58, 7.57, 4.75], [6.91, 9.16, 9.29], [4.66, 5.08, 0.16], [0.37, 9.39, 7.2], [9.97, 4.76, 5.22], [6.3, 8.61, 0.61], [2.27, 1.69, 10.27], [9.06, 3.03, 2.34], [8.48, 7.7, 1.66], [1.41, 0.34, 5.2], [1.5, 5.59, 4.09], [4.93, 2.04, 9.71], [3.89, 3.42, 2.3], [1.36, 10.01, 1.25], [4.19, 5.22, 4.49], [7.46, 4.47, 5.71], [2.84, 2.53, 4.96], [3.07, 9.33, 6.98], [10.52, 2.36, 0.41], [4.36, 7.54, 9.47], [8.87, 10.07, 4.69], [10.43, 10.02, 10.2], [8.83, 7.43, 6.95], [5.23, 1.73, 3.87], [1.81, 8.78, 9.66], [0.22, 3.45, 9.19], [0.86, 3.03, 6.49], [7.69, 3.04, 10.53], [7.68, 1.67, 5.25], [0.31, 0.8, 8.0], [9.06, 5.06, 0.14], [10.18, 0.51, 2.73], [7.43, 0.67, 2.9], [0.31, 7.52, 0.71], [8.81, 10.19, 7.42], [4.76, 10.83, 5.35], [3.64, 10.76, 2.71], [3.05, 0.98, 7.65], [9.52, 7.39, 9.83], [10.0, 2.02, 4.77], [6.65, 3.7, 8.36], [5.84, 6.62, 2.2]], "W": [[6.96, 7.9, 2.63], [10.78, 5.93, 4.14], [3.2, 6.76, 4.42], [8.79, 0.65, 3.99], [9.76, 6.6, 8.28], [3.35, 4.74, 1.25], [6.95, 10.21, 11.02]], "Zn": [[7.4, 6.53, 5.83], [2.9, 2.93, 6.91], [9.82, 8.96, 5.95], [5.55, 6.84, 0.07], [6.04, 7.47, 8.44], [3.17, 0.59, 4.39], [1.75, 7.93, 7.57]]}}, "density": {"method": "The volume that VASP's r²SCAN+rVV10 gave after the learned potential's quench.", "known_error": "It was 4% from the measured density (root mean square) in 45 oxide glasses and dense films.", "g_per_cm3": 5.3}, "thermal_conductivity": {"method": "Calculated by the harmonic theory of Allen and Feldman, in r²SCAN+rVV10 without spin, by our plane-wave PAW DFT code. That relaxed the cell's atoms again at its volume, to 0.003 eV/Å, and found its force constants by perturbation theory, at 500 eV and Γ. They were interpolated to 4×4×4 wavevectors, with the long-ranged forces of the Born charges. A mode's diffusivity sums its couplings to the others by the heat flux, and we gave that sum's delta function a Gaussian's standard deviation of 1.1 meV, which is four spacings of the lower half of the modes. The modes have Bose–Einstein statistics, and the structure is frozen at every temperature. Anharmonicity, the long free paths of sound waves, any electrons' heat and a film's interfaces are left out.", "known_error": "It usually reads low, and it failed its check on films. For about 55 bulk oxide glasses at room temperature, it gave a median 0.8 of the measured value, and 0.65 to 1.1 for eight in ten. About a quarter of those were measured as diffusivities, which we multiplied by our own heat capacities. For 19 oxide and nitride films the median was 0.8 too, but that range was 0.5 to 1.6, and it predicted the changes between one laboratory's films no better than assuming none. In–Zn and In–Ga–Zn oxides read 0.45 to 0.75, and no oxide of Hf or Zr could be checked. Other temperatures are nearly unchecked, and the cold values can be much lower still, as Si₃N₄'s was at 100 K.", "at_300_k_w_per_m_k": 0.603, "along_x_y_and_z_at_300_k_w_per_m_k": [0.588, 0.59, 0.631], "by_temperature_w_per_m_k": {"100 K": 0.356, "150 K": 0.459, "200 K": 0.525, "250 K": 0.57, "300 K": 0.603, "400 K": 0.646, "500 K": 0.671, "600 K": 0.687}}, "dielectric_response": {"method": "Perturbation theory in r²SCAN+rVV10 by our DFT code, on a shifted 2×2×2 mesh, with the ions' part from the harmonic modes at Γ. One soft mode can dominate that part in a cell.", "known_error": "These weren't themselves checked against measurements. In 356 oxide cells both constants were a median 2% above those of a method in VASP, whose static constant erred by about 25% against measured oxides. That one was 1.6 to 1.8 times too high for five of nine films with much La or Zr, and only 0.4 to 0.6 of the four highest measured constants, those of Nb₂O₅, SrTa₂O₆, LaLuO₃ and a bismuth borate.", "electronic_dielectric_constant": 3.37, "static_dielectric_constant": 8.52, "mean_born_charges_e": {"Ga": 3.23, "Ge": 3.31, "O": -1.8, "W": 4.57, "Zn": 2.29}}, "run_times": ["r²SCAN+rVV10 relaxation, perturbation theory with a field and Allen–Feldman sums in our DFT code (100 atoms): 646 s on 16 vCPUs (AMD EPYC)."]}